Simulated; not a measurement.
{"formula": "CaY5In4", "space_group": "P4/mmm", "property": "Bader charges", "method": {"name": "r²SCAN, with Bader's analysis of the density", "program": "our DFT code", "known_error": "In our tests on over 100 crystals, our DFT code's and VASP's mean charges of an element differed by 0.01 e in the median, and by about 0.3 e at most, in perchlorates, where our DFT code's match a calculation with all the electrons."}, "notes": ["Sites are numbered by element in the order of the structure's list, and are given only where an element's atoms differ by 0.05 e or more.", "A Bader charge is not an oxidation state: in a salt it's usually smaller, and in an alloy it also counts how the atoms share the space.", "Our own script averages the atoms' charges, and gives any maximum of the density on a bond between two like atoms of a non-metal or metalloid to those atoms.", "Electrons between the atoms, as in an electride, count as an atom's unless the density has a maximum there."], "caution": "The crystal's structure or ground state is in some doubt; see the notes after the results.", "values": {"mean_charges_e": {"Ca": 1.08, "Y": 1.0, "In": -1.52}, "charges_of_unlike_sites_e": {"Y1": 1.4, "Y2": 0.39, "Y3": 1.4, "In1": -1.62, "In2": -1.41}, "mean_basin_volumes_Å3": {"Ca": 19.9, "Y": 25.0, "In": 35.7}}, "structure": {"cell": {"a": 3.712, "c": 20.882}, "sites": [["Ca", "1a", 0, 0, 0], ["Y", "1d", 0.5, 0.5, 0.5], ["Y", "2h", 0.5, 0.5, 0.1327], ["Y", "2h", 0.5, 0.5, 0.3166], ["In", "2g", 0, 0, 0.2228], ["In", "2g", 0, 0, 0.4083]], "relaxed_in": "r²SCAN", "starting_structure": "a calculated one from the Alexandria database"}, "ground_state": {"method": "r²SCAN", "program": "our DFT code", "energy_above_hull_meV_per_atom": 119, "magnetic_order": "antiferromagnetic", "kind_of_order_is_decided_in_this_method": false}, "notes_on_the_results": {"notes": ["The remaining notes are on the crystal's structure and ground state.", "Started from a learned potential's guess instead, DFT relaxes the crystal into another form, with space group P4/mmm and 28.67 Å³ per atom, which is 4 meV per atom lower.", "The magnetic order is undecided, since the lowest states are too close to rank with confidence. DFT often gives a metal weak moments that the real one lacks, so this one's may not be real."]}, "run_times": {"this_property": ["Our DFT code, r²SCAN single point with Bader charges, 2 runs (20 atoms, 200 k-points, spin-polarised): 91 s to 2.1 min each on 16 vCPUs (AMD EPYC)."]}}